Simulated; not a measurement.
{"series": "Core levels after a step on amorphous SiO₂ with 4.1 OH per nm²: ZrCl₄ loses one Cl after another, the first as it arrives from the gas", "what_changes": "the number of ligands already lost", "about": "These values are gathered from the members' own records, and the series may have further members that aren't given here. A pair of members is compared in the methods that have both. The methods disagree on it if two put it in opposite orders, each by more than any stated margin, and it's otherwise too close to tell if one is within that margin. Signs are counted likewise. A percentage is null where the mean size is within the margin. Agreement between methods doesn't show that they're right.", "quantities": [{"quantity": "Zr 3d5/2 binding energy from the clean face's vacuum level, in eV", "methods_and_checks": ["Plane-wave PAW DFT in VASP 6.6.1, as the difference of total energies with and without a core hole, corrected on a surface for the hole's periodic images. Each functional takes the same structure, which r²SCAN+rVV10 in our DFT code relaxed, mostly from a learned potential's proposal. Each element's binding energies are tied to one measured line, so the functionals' agreement on their size shows little, and it's their changes between members that test them. The runs have a frozen core, and on our test molecules r²SCAN's 2p shifts of Al, Si, P and S were on average 6 to 7% larger than all-electron PySCF's, by up to 0.6 eV, and some metals' were off by as large a share or more. A small shift whose initial- and final-state parts nearly cancel can be off by a larger one. A member with unlike atoms of an element gives the sort that its note names. Unless the quantity names an element, that atom can be of another element from one member to the next, as the one that binds comes first. Outside metals each face has its own zero, its vacuum level, so a change of binding energy between faces includes that of their potentials, and spectra wouldn't show it as it stands. Members can differ in their site and coverage, and their own records have the known errors."], "members": [{"member": "1", "note": "3d5/2 of Zr in Cl2Zr, bonded to 2 Cl, and to 2 O of the surface; its sort is unchecked against measurements", "r²SCAN": 188.57, "HSE06": 188.62, "PBEsol": 188.17}, {"member": "2", "note": "3d5/2 of Zr in ClZr, bonded to Cl, and to 3 O of the surface; its sort is unchecked against measurements", "r²SCAN": 188.5, "HSE06": 188.57, "PBEsol": 188.11}], "agreement": {"margin": 0.1, "all methods": {"on_each_member's_sign": {"agree": 2, "disagree": 0}, "on_each_pair's_order": {"agree": 0, "disagree": 0, "too_close_to_tell": 1}}, "HSE06 against r²SCAN": {"on_each_member's_sign": {"agree": 2, "disagree": 0}, "on_each_pair's_order": {"agree": 0, "disagree": 0, "too_close_to_tell": 1}, "mean_difference": 0.06, "mean_absolute_difference_as_percent_of_the_mean_size": 0.0, "mean_absolute_difference_in_changes_between_members_as_percent_of_their_mean_size": null}, "PBEsol against r²SCAN": {"on_each_member's_sign": {"agree": 2, "disagree": 0}, "on_each_pair's_order": {"agree": 0, "disagree": 0, "too_close_to_tell": 1}, "mean_difference": -0.395, "mean_absolute_difference_as_percent_of_the_mean_size": 0.2, "mean_absolute_difference_in_changes_between_members_as_percent_of_their_mean_size": null}}}, {"quantity": "Cl 2p3/2 binding energy from the clean face's vacuum level, in eV", "methods_and_checks": ["Plane-wave PAW DFT in VASP 6.6.1, as the difference of total energies with and without a core hole, corrected on a surface for the hole's periodic images. Each functional takes the same structure, which r²SCAN+rVV10 in our DFT code relaxed, mostly from a learned potential's proposal. Each element's binding energies are tied to one measured line, so the functionals' agreement on their size shows little, and it's their changes between members that test them. The runs have a frozen core, and on our test molecules r²SCAN's 2p shifts of Al, Si, P and S were on average 6 to 7% larger than all-electron PySCF's, by up to 0.6 eV, and some metals' were off by as large a share or more. A small shift whose initial- and final-state parts nearly cancel can be off by a larger one. A member with unlike atoms of an element gives the sort that its note names. Unless the quantity names an element, that atom can be of another element from one member to the next, as the one that binds comes first. Outside metals each face has its own zero, its vacuum level, so a change of binding energy between faces includes that of their potentials, and spectra wouldn't show it as it stands. Members can differ in their site and coverage, and their own records have the known errors."], "members": [{"member": "1", "note": "2p3/2 of Cl in Cl2Zr, bonded to Zr; its sort is unchecked against measurements", "r²SCAN": 205.19, "HSE06": 205.24, "PBEsol": 205.17}, {"member": "2", "note": "2p3/2 of Cl in ClZr, bonded to Zr; its sort is unchecked against measurements", "r²SCAN": 205.04, "HSE06": 205.1, "PBEsol": 205.03}], "agreement": {"margin": 0.1, "all methods": {"on_each_member's_sign": {"agree": 2, "disagree": 0}, "on_each_pair's_order": {"agree": 1, "disagree": 0}}, "HSE06 against r²SCAN": {"on_each_member's_sign": {"agree": 2, "disagree": 0}, "on_each_pair's_order": {"agree": 1, "disagree": 0}, "mean_difference": 0.055, "mean_absolute_difference_as_percent_of_the_mean_size": 0.0, "mean_absolute_difference_in_changes_between_members_as_percent_of_their_mean_size": 6.7}, "PBEsol against r²SCAN": {"on_each_member's_sign": {"agree": 2, "disagree": 0}, "on_each_pair's_order": {"agree": 1, "disagree": 0}, "mean_difference": -0.015, "mean_absolute_difference_as_percent_of_the_mean_size": 0.0, "mean_absolute_difference_in_changes_between_members_as_percent_of_their_mean_size": 6.7}}}, {"quantity": "shift from the substrate's own line, of a surface atom that the species has changed, in eV", "methods_and_checks": ["Plane-wave PAW DFT in VASP 6.6.1, as the difference of total energies with and without a core hole, corrected on a surface for the hole's periodic images. Each functional takes the same structure, which r²SCAN+rVV10 in our DFT code relaxed, mostly from a learned potential's proposal. Each element's binding energies are tied to one measured line, so the functionals' agreement on their size shows little, and it's their changes between members that test them. The runs have a frozen core, and on our test molecules r²SCAN's 2p shifts of Al, Si, P and S were on average 6 to 7% larger than all-electron PySCF's, by up to 0.6 eV, and some metals' were off by as large a share or more. A small shift whose initial- and final-state parts nearly cancel can be off by a larger one. A member with unlike atoms of an element gives the sort that its note names. Unless the quantity names an element, that atom can be of another element from one member to the next, as the one that binds comes first. Outside metals each face has its own zero, its vacuum level, so a change of binding energy between faces includes that of their potentials, and spectra wouldn't show it as it stands. Members can differ in their site and coverage, and their own records have the known errors."], "members": [{"member": "1", "note": "1s of surface O bonded to Si, and to Zr of the species; its sort is unchecked against measurements", "r²SCAN": -0.69, "HSE06": -0.65, "PBEsol": -0.62}, {"member": "2", "note": "1s of surface O bonded to Si, and to Zr of the species; its sort is unchecked against measurements", "r²SCAN": -0.91, "HSE06": -0.86, "PBEsol": -0.84}], "agreement": {"margin": 0.1, "all methods": {"on_each_member's_sign": {"agree": 2, "disagree": 0}, "on_each_pair's_order": {"agree": 1, "disagree": 0}}, "HSE06 against r²SCAN": {"on_each_member's_sign": {"agree": 2, "disagree": 0}, "on_each_pair's_order": {"agree": 1, "disagree": 0}, "mean_difference": 0.045, "mean_absolute_difference_as_percent_of_the_mean_size": 5.6, "mean_absolute_difference_in_changes_between_members_as_percent_of_their_mean_size": 4.5}, "PBEsol against r²SCAN": {"on_each_member's_sign": {"agree": 2, "disagree": 0}, "on_each_pair's_order": {"agree": 1, "disagree": 0}, "mean_difference": 0.07, "mean_absolute_difference_as_percent_of_the_mean_size": 8.8, "mean_absolute_difference_in_changes_between_members_as_percent_of_their_mean_size": 0.0}}}]}